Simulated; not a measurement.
{"formula": "Nb3Sn", "space_group": "Pm-3n", "property": "sound speeds, the Debye temperature, and rough estimates of the thermal conductivity", "method": {"name": "Christoffel's equation for sound, starting from the crystal as relaxed in PBE+D3", "program": "dft", "run_in": "PBE+D3", "by_quantity": ["Debye temperature, longitudinal speed of sound, transverse speed of sound: PBE+D3, from the elastic constants"], "in_general": "The elastic constants, from strained cells in the ground state's own method, give the speeds and the Debye temperature. Cahill's model gives the conductivity of a glass, and Slack's formula a rough one for the crystal, with no scattering calculated and the anharmonicity guessed from Poisson's ratio. In our test on 51 measured crystals, with r²SCAN's elastic constants, Slack's was typically off by a factor of 2.6, either way. The ground state's own program gives the stresses. Our own scripts fit the elastic constants to them, and apply the published formulas."}, "values": {"longitudinal_sound_speed_of_a_polycrystal_in_km/s": 5.02, "shear_sound_speed_of_a_polycrystal_in_km/s": 2.07, "Debye_mean_of_the_sound_speeds_in_km/s": 2.34, "highest_sound_speed_in_any_direction_in_km/s": 5.15, "lowest_sound_speed_in_any_direction_in_km/s": 1.94, "acoustic_impedance_of_a_polycrystal_in_MRayl": 45.7, "Debye_temperature_from_the_elastic_constants_in_K": 265, "least_lattice_thermal_conductivity_at_300_K_by_Cahill's_model_in_W/(m_K)": 0.68, "lattice_thermal_conductivity_at_300_K_by_Slack's_formula_in_W/(m_K)": null}, "structure": {"cell": {"a": 5.255}, "sites": [["Nb", "6c", 0.25, 0, 0.5], ["Sn", "2a", 0, 0, 0]], "relaxed_in": "PBE+D3", "starting_structure": "a measured one from the Crystallography Open Database"}, "notes_on_the_results": {"notes": ["Sound, from the elastic constants by the DFT code's PBE+D3: in a polycrystal 5.02 km/s lengthwise and 2.07 in shear, from a bulk modulus of 177 GPa, a shear modulus of 39.1 GPa and a density of 9.09 g/cm³. Its acoustic impedance is 45.7 MRayl.", "The three waves' speeds in km/s are 5.15, 1.94 and 1.94 along a. Over all directions they range from 1.94 to 5.15.", "Debye temperature: 265 K, from a mean speed of 2.34 km/s, which is over the single crystal's directions and weights the slowest waves most.", "Cahill's model gives 0.68 W/(m K) at 300 K for the conductivity that its lattice would have as a glass, which is roughly the least that it could have.", "In PBE+D3 it is a metal, whose electrons carry and scatter heat, so Slack's estimate is left out."]}, "run_times": {"this_calculation": ["PBE+D3 relaxation in a fixed cell for the elastic constants, 2 runs (8 atoms, 13×13×13 k-mesh, 6 steps): 86 to 89 s each on 16 vCPUs (Intel Xeon)."]}}